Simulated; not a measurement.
{"formula": "NaCrVO5", "space_group": "C2/c", "property": "effective masses", "method": {"name": "r²SCAN+U without spin–orbit coupling or phonons, as the bare bands' conductivity masses, averaged over each edge's carriers at 300 K", "program": "The DFT code and BoltzTraP2 26.3.1", "known_error": "We have no test on magnets, whose masses depend strongly on the functional and the U."}, "notes": ["A carrier's mass is the harmonic mean over directions.", "The distance to the next band is the least at one k-point, among the states within 0.1 eV of the edge.", "The moments are held in their order, which a real crystal may have lost at 300 K. Another order, even of nearly the same energy, can halve or double a heavy mass.", "These masses can depend strongly on the U, and with the same U two codes differed by a quarter in one of our tests. Real carriers in such a crystal may hop as small polarons, which are left out.", "The remaining notes are on the crystal's structure and ground state.", "r²SCAN+U can choose the wrong magnetic order, or give one to a crystal that really has none."], "caution": "Some of these results are doubtful; see the notes after them.", "structure": {"cell": {"a": 6.715, "b": 8.782, "c": 6.964, "beta": 113.37}, "sites": [["Na", "4e", 0, 0.3228, 0.25], ["Cr", "4a", 0, 0, 0], ["V", "4e", 0, 0.6794, 0.25], ["O", "4e", 0, 0.0513, 0.25], ["O", "8f", 0.0969, 0.2075, 0.6058], ["O", "8f", 0.198, 0.4382, 0.9115]], "relaxed_in": "r²SCAN+U (U = 1 eV on Cr and 1 eV on V)", "starting_structure": "a calculated one from the Alexandria database"}, "values": {"electron_mass_mₑ": 0.31, "electron_masses_by_direction_mₑ": {"along c": 0.11, "normal to the bc plane": 7.6, "along b": 13}, "electron_density_of_states_mass_mₑ": 4.5, "effective_density_of_conduction_states_at_300_K_per_cm3": 2.4e+20, "distance_to_the_next_conduction_band_of_its_spin_eV": 0.0, "hole_mass_mₑ": 0.28, "hole_masses_by_direction_mₑ": {"along c": 0.096, "normal to the bc plane": 11, "along b": 16}, "hole_density_of_states_mass_mₑ": 4.0, "effective_density_of_valence_states_at_300_K_per_cm3": 2e+20, "distance_to_the_next_valence_band_of_its_spin_eV": 0.0}, "ground_state": {"method": "r²SCAN+U", "program": "dft", "energy_above_hull_meV_per_atom": 36, "magnetic_order": "antiferromagnetic"}, "notes_on_the_results": {"notes": ["The gap of these bands, 0.13 eV, is well under HSE06's, 1.54, but HSE06 can overstate the gaps of such compounds, so either may be the nearer.", "The real crystal may be a metal, without these band edges.", "The magnetic cell is twice as large as the crystal's primitive cell. That folds the bands, so the next band can be the same one, brought from another wavevector.", "The interpolation failed our checks on a uniform k-mesh of 144 points, so these masses are from one of 1,144, with any finer points near the band edges.", "A check of the slopes at some points suggests that the interpolation makes the holes about 11% too heavy.", "The remaining notes are on the crystal's structure and ground state.", "In our tests on oxides of tetravalent or pentavalent Cr, so narrow a gap in r²SCAN with a U was typically a quarter of HSE06's. So it may be several times too narrow, though the only one that we could set against measurement was too wide."]}, "run_times": {"this_property": ["r²SCAN+U single point with band energies, 31 runs (32 atoms, 120 k-points, spin-polarised): from 68 s (bands at 2 k-points) to 6.6 min (bands at 392 k-points) on 16 vCPUs (Intel Xeon), summing to 1.8 h.", "BoltzTraP2, band interpolation and Boltzmann transport (32 atoms, 8 bands, 556 irreducible k-points): 8 s on 4 vCPUs (AMD EPYC).", "BoltzTraP2, band interpolation and Boltzmann transport, 2 runs (32 atoms, 8 bands): 24 s (1,739 irreducible k-points) and 2.5 min (4,916 irreducible k-points) on 32 vCPUs.", "Together these used 30 vCPU-hours."]}}